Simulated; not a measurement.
{"series": "MoF* → Mo* + F* on Mo(110)", "what_changes": "the layer that covers the face", "about": "These values are gathered from the members' own records, and the series may have further members that aren't given here. A pair of members is compared in the methods that have both. The methods disagree on it if two put it in opposite orders, each by more than any stated margin, and it's otherwise too close to tell if one is within that margin. Signs are counted likewise. A percentage is null where the mean size is within the margin. Agreement between methods doesn't show that they're right.", "quantities": [{"quantity": "the top above the reactants, in eV", "methods_and_checks": ["Plane-wave PAW DFT. rev-vdW-DF2 made the structures and vibrations, from starts that learned potentials proposed, and r²SCAN+rVV10, optB88-vdW and RPBE are single points on those structures. optB88-vdW is close kin to rev-vdW-DF2, so their agreement shows little. RPBE has no dispersion, so it binds large fragments too weakly, to the slab and to each other. A star marks what is adsorbed. Energies are electronic, with no zero-point energy unless they say so. PET-MAD ran with D3 dispersion. A covered cell keeps its whole layer, and no barrier to getting through that is counted. Against 15 barriers of small molecules on Ru, Rh, Ir and NiAl, derived from measurements (three are those of functionals that match molecular beams, one of them RPBE), the mean absolute error was 0.41 eV (46% of the mean size) in rev-vdW-DF2, 0.50 (55%) in r²SCAN+rVV10, 0.35 (39%) in optB88-vdW and 0.16 (18%) in RPBE. On average rev-vdW-DF2 put the 7 from the gas 0.56 eV (77%) too low, the 5 splittings on the surface 0.29 eV (31%) too low and the 3 recombinations 0.28 eV (22%) too high. In rev-vdW-DF2, 29 differences between them of over 0.2 eV (0.87 on average) were 58% off, and 86% had the right sign. So rev-vdW-DF2 missed our pass mark (0.2 eV and 25%, with differences under 50% off and 85% right in sign). RPBE met it. Trends between faces are barely tested. No measured case had a halogen, a precursor or a large ligand, or was on Mo or a silicide. That check is of clean faces. Among spectators only two values were checked, water's binding among O on Ru and CO's barrier to burning among O on Rh (with 0.44 of a layer, against the measured 0.5), and the mean absolute error was 0.18 eV (20% of the mean size) in rev-vdW-DF2, 0.33 (37%) in r²SCAN+rVV10, 0.18 (21%) in optB88-vdW and 0.27 (30%) in RPBE. These are too few for a pass."], "members": [{"member": "none", "rev-vdW-DF2": 0.58, "r²SCAN+rVV10": 0.62, "optB88-vdW": 0.55, "RPBE": 0.72}, {"member": "C*, 10 in the cell, or 8.9 a nm²", "note": "Its own record lists doubts. ", "r²SCAN+rVV10": 1.1, "optB88-vdW": 0.9, "RPBE": 0.96}, {"member": "F*, 12 in the cell, or 10.7 a nm²", "note": "Its own record lists doubts. ", "rev-vdW-DF2": 0.48, "r²SCAN+rVV10": 0.41, "optB88-vdW": 0.44, "RPBE": 0.71}]}]}